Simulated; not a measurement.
{"formula": "Rb2P3", "space_group": "Fddd", "property": "band gap", "method": {"name": "HSE06, without phonons or spin–orbit coupling, but for the values that name the coupling", "program": "dft", "known_error": "In our tests on 150 semiconductors to which it gave 1 to 4 eV, HSE06 missed the measured gap by 0.3 eV on average, and was up to about 1 eV too narrow in ionic ones."}, "notes": ["HSE06's band edges were sought on its k-mesh, at points where the ground state's bands lie at or near their edges, and where its own levels pointed to a narrower gap. So a place that symmetry doesn't fix is usually taken from those bands, and is only rough.", "Coordinates of k are in the reciprocal axes of the conventional cell."], "values": {"band_gap_eV": 1.73, "gap_type": "direct", "valence_top_at": "near k = (0, 0, 0.47)", "conduction_bottom_at": "near k = (0, 0, 0.47)", "least_direct_gap_eV": 1.73, "band_gap_with_spin_orbit_eV": 1.73}, "structure": {"origin_choice": 2, "cell": {"a": 8.49, "b": 15.282, "c": 19.283}, "sites": [["Rb", "16g", 0.125, 0.125, 0.2514], ["Rb", "16g", 0.125, 0.125, 0.4858], ["P", "16f", 0.125, 0.4846, 0.125], ["P", "32h", 0.0956, 0.3045, 0.877]], "relaxed_in": "r²SCAN+rVV10", "starting_structure": "a calculated one from the Open Quantum Materials Database"}, "ground_state": {"method": "r²SCAN+rVV10", "program": "dft", "energy_above_hull_meV_per_atom": 0, "band_gap_eV": 1.31, "magnetic_order": "none"}, "notes_on_the_results": {"notes": ["Spin–orbit coupling doesn't change the gap in r²SCAN on this structure, and so is taken not to change HSE06's."]}, "run_times": {"this_property": ["HSE06 single point with band energies (20 atoms, 45 k-points, bands at 7 k-points): 45 s on 32 vCPUs (Intel Xeon).", "r²SCAN single point, 2 runs (20 atoms): 17 s (3×3×3 k-mesh) and 29 s (60 k-points) on 4 vCPUs (Intel Xeon).", "r²SCAN single point with band energies (20 atoms, 3×3×3 k-mesh, bands at 52 k-points): 20 s on 16 vCPUs (Intel Xeon).", "r²SCAN single point with band energies, 2 runs (20 atoms, 3×3×3 k-mesh): 17 s (bands at 8 k-points) and 23 s (bands at 10 k-points) on 4 vCPUs (Intel Xeon).", "r²SCAN+SOC single point with band energies (20 atoms, 3×3×3 k-mesh, with a search for the band edges over many further k-points): 24 s on 16 vCPUs (Intel Xeon).", "Together these used 41 vCPU-minutes.", "Of these, the runs added for a study of the band edges with spin–orbit coupling (methods run: r²SCAN, r²SCAN+SOC) used 17 vCPU-minutes.", "A calculation may also rest on runs that weren't added for it."]}}